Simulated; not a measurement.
{"property": "adsorption energy beyond DFT", "adsorbate": "NH3", "adsorbate_name": "ammonia", "adsorbate_formula": "H3N", "surface": "bare MgO(100)", "series": ["Adsorption of the hydrides of C, N, O and F on bare MgO(100), changing the element", "Adsorption of the hydrides of group 15 on bare MgO(100), changing the element", "Adsorption of NHx on bare MgO(100), changing the number of H", "Adsorption of NH3 on bare oxides, changing the oxide"], "definition": "The energy of the slab with one adsorbate, less those of the relaxed clean slab and the free adsorbate, so that a negative one means binding. It has no zero-point, thermal or spin–orbit term.", "slab": "The slab was cut from the bulk crystal, with 3 planes, of which the lowest is held. Its back is bare and relaxed. Its cell has 48 Mg and 48 O, and one adsorbate on one side, which is 0.71 per nm².", "structures": "A value beyond DFT is from single points on r²SCAN+rVV10's lattice and structures, and not at its own minimum. The structure with the adsorbate is the lowest found in which it stays whole, from poses that learned potentials proposed. Its N is bonded to 1 Mg of the surface.", "methods": {"RPA": "Exact exchange and the RPA's correlation on PBEsol's orbitals, with PAW, cutoffs of 570 eV for the orbitals and 200 eV for the response, and the DFT code's own corrections for that cutoff and for the mesh. It takes the whole slab, without spin, in a cell 18 Å high, with the Γ point, and the free adsorbate in a box. rSE adds renormalised single excitations.", "the functionals": "Plane-wave PAW DFT, with a dipole correction and Gaussian smearing of 0.01 eV, extrapolated to none. r²SCAN+rVV10 relaxed the slabs at a cutoff of 570 eV with the Γ point. rev-vdW-DF2, RPBE-D3, HSE06-D3 and ωB97M-V are self-consistent single points on those structures, at 510 eV (570 for ωB97M-V). D3 is the dftd3 library's, with zero damping for RPBE and Becke–Johnson damping for HSE06. The free adsorbate is in a box, at Γ. The DFT code's cutoffs are the middle of a smooth edge, and its single points have its search for lower electronic states. The slab's runs have no spin, and that with the adsorbate was tested for a magnetic state."}, "known_errors": {"beyond DFT": "Against 25 measured energies of small molecules on bare MgO, TiO₂ and ZnO, RPA+rSE erred by 0.15 eV (24%) on average, nearly all by binding too strongly, which met our marks; RPA erred by 0.09 eV (15%) on average, which met our marks; r²SCAN+rVV10 erred by 0.12 eV (20%) in the same cases. In 76 adsorptions on covalent faces, mostly weak ones (with a median of 0.4 eV), correcting a cluster to CCSD(T) moved RPA+rSE by 0.03 eV (6%) on average, and the RPA alone lay 0.09 eV (17%) from the result. In tests of convergence alone, a finer mesh or a higher response cutoff moved the RPA by 0.01 eV (1%) on average.", "the functionals": "Against 25 measured energies of small molecules on bare MgO, TiO₂ and ZnO, r²SCAN+rVV10 passed our check. It missed them by 0.12 eV on average (20% of their mean), always binding too strongly, and changes between like cases by 0.08 eV (23%). The other methods' errors in the energies were 9% in rev-vdW-DF2, 17% in RPBE-D3, 24% in HSE06-D3 and 19% in ωB97M-V. In 76 adsorptions of molecules on silicon and, less often, its oxide and nitride, mostly weak ones, the mean differences from our values corrected to CCSD(T) were 8% (0.05 eV) for r²SCAN+rVV10, 10% for rev-vdW-DF2, 12% for ωB97M-V, 15% for RPBE-D3 and 17% for HSE06-D3. In 70 random cases, two searches that were at least as thorough as this one differed by over 0.05 eV in five (by up to 1.2 eV, or about 50%), and in a sixth only one of them found a minimum with the molecule whole. So a lower structure is missed in a few per cent or more. In 25 cases, 1.3 to 2 times the area moved the energy by 0.02 eV on average (1%), and 0.19 at most. In 27 cases on nine crystalline faces, a slab half as thick again moved it by 0.01 eV on average (1%) and 0.08 at most, but on rutile TiO₂(110) the thickness moved it by up to 0.3 eV (12%)."}, "adsorption_energy_eV": {"RPA+rSE": -0.64, "RPA": -0.54, "r²SCAN+rVV10": -0.67, "rev-vdW-DF2": -0.57, "RPBE-D3": -0.62, "HSE06-D3": -0.68, "ωB97M-V": -0.65}, "agreement": "All the methods agree on the sign.", "parts_of_RPA+rSE_eV": {"without_correlation": -0.18, "RPA_correlation": -0.36, "single_excitations": -0.1}, "structure": {"about": "In Å, from the slab's nearest atom, with z along the outward normal.", "cell_ang": [[11.866, 0.0, 0.0], [0.0, 11.866, 0.0], [0.0, 0.0, 21.0]], "adsorbate": ["N -0.09 -0.07 2.23", "H 0.77 -0.32 2.69", "H -0.77 -0.80 2.43", "H -0.44 0.79 2.64"], "nearest_atoms_of_the_slab": ["Mg 0.00 0.00 0.00", "O -1.51 -1.51 -0.09", "O -1.51 1.49 -0.10", "O 1.49 -1.51 -0.10", "O 1.49 1.49 -0.10", "Mg -0.01 -2.97 -0.15", "Mg -2.98 0.00 -0.15", "Mg -0.01 2.96 -0.15", "Mg 2.96 -0.01 -0.15", "Mg -2.98 -2.98 -0.15"]}, "run_times": ["the RPA on PBEsol's orbitals, in the DFT code, 2 runs (96 to 100 atoms): 47 to 54 s each on one H200.", "the RPA on PBEsol's orbitals, for the free adsorbate, in the DFT code (4 atoms): 13 s on one H100."]}